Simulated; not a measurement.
{"formula": "Ca5Pd2Ge", "space_group": "I4/mcm", "property": "plasma frequency and Fermi velocity", "method": {"name": "r²SCAN", "program": "The DFT code and BoltzTraP2 26.3.1", "known_error": "In our tests on 28 metals, its plasma frequencies missed the measured ones by 13% in the median and were mostly too high, most of all in the magnets Fe and FeSn, at 1.7 and 2.6 times the measured."}, "notes": ["BoltzTraP2 interpolated the bands from 330 irreducible k-points. The sums over the Fermi surface are at 300 K, without spin–orbit coupling. The plasma frequency is Drude's, unscreened. All electrons are taken to have one mean free path λ, which isn't calculated. Correlations that make electrons heavier are left out.", "These are the figures of the magnetic order that is given, and can change much with that order."], "caution": "The crystal's structure or ground state is in some doubt; see the notes after the results.", "values": {"plasma_frequency_eV": 2.36, "rms_fermi_velocity_1e5_m_per_s": 3.31, "resistivity_times_mean_free_path_1e-16_ohm_m2": 31.6, "lowest_plasma_frequency_eV": 2.34, "highest_plasma_frequency_eV": 2.39, "resistivity_times_mean_free_path_along_best_axis_1e-16_ohm_m2": 29.0, "resistivity_times_mean_free_path_along_worst_axis_1e-16_ohm_m2": 33.1, "spin_polarisation_of_current_percent": -3}, "structure": {"cell": {"a": 7.719, "c": 14.225}, "sites": [["Ca", "4c", 0, 0, 0], ["Ca", "16l", 0.1724, 0.6724, 0.142], ["Pd", "8h", 0.3766, 0.8766, 0], ["Ge", "4a", 0, 0, 0.25]], "relaxed_in": "r²SCAN", "starting_structure": "a calculated one from the Alexandria database"}, "ground_state": {"method": "r²SCAN", "program": "dft", "energy_above_hull_meV_per_atom": 29, "magnetic_order": "ferromagnetic", "kind_of_order_is_decided_in_this_method": false}, "notes_on_the_results": {"notes": ["The plasma frequency is 2.34 eV in the ab plane and 2.39 along c, with a root mean square of 2.36.", "The resistivity times λ is 33.1 × 10⁻¹⁶ Ω m² in the ab plane and 29.0 along c, with a harmonic mean of 31.6.", "The mean plasma frequency is 1.64 eV for the majority spin and 1.69 eV for the minority spin, which add in squares. In these sums the two spins have 0.31 and 0.20 states per eV and atom, with root-mean-square velocities of 2.96 and 3.80 × 10⁵ m/s. With one relaxation time, the current's spin polarisation is 3%, in favour of the minority spin.", "The remaining notes are on the crystal's structure and ground state.", "The magnetic order is undecided, since the lowest states are too close to rank with confidence. DFT often gives a metal weak moments that the real one lacks, so this one's may not be real."]}, "run_times": {"this_property": ["r²SCAN single point with band energies, 7 runs (16 atoms, 245 k-points, spin-polarised): from 31 s (bands at 27 k-points) to 2.1 min (bands at 320 k-points) on 16 vCPUs (AMD EPYC), summing to 9.2 min.", "BoltzTraP2, band interpolation and Boltzmann transport, 4 runs (16 atoms, 11 bands): from 2 s (148 irreducible k-points) to 4 s (330 irreducible k-points) on 4 vCPUs (AMD EPYC), summing to 13 s.", "Together these used 2.5 vCPU-hours."]}}